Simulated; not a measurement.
{"what": "Modifying a surface, as before an etch: OH replaced by Cl, on hydroxylated MgO(111), with 13.1 bridging OH per nm²", "coverage": "1 exchange in the cell, which is 1.1 per nm², or 1/12 for each (1×1) cell of the unreconstructed face", "series": "The coverage changes, through 1, 3, 6, 9 and 12 in the cell.", "method": "Plane-wave PAW DFT in our DFT code, with a smooth cutoff centred on 570 eV, a Γ-centred 2×2 mesh, a dipole correction, and Gaussian smearing of 0.02 eV, extrapolated to zero. Slabs and gases were relaxed in r²SCAN+rVV10. RPBE, rev-vdW-DF2 and HSE06 are single points on the r²SCAN+rVV10 structures and lattice, and of those only rev-vdW-DF2 has dispersion. The cell keeps the untreated lattice, so a modified layer can be strained. Energies have no zero-point, thermal or spin–orbit terms, and none is a barrier. Each slab's energy had a search for lower electronic states, spin-polarised ones included (a lighter one in HSE06). Each gas is the lowest of a few shapes, in each functional's own lowest spin, which needn't be the measured ground state.", "starting_surface": "Mg₃₆H₂₄O₄₈, over 91.5 Å². The slab was cut from the bulk crystal, with 3 layers of Mg, of which the lowest is held. Both its outer planes are of OH.", "search": "Basin hopping with short anneals, on the learned potentials PET-MAD-XS and PET-MAD-S (1.6), which have no spin, tried 5,911 structures, with the added atoms on the surface, in its bonds and beneath it. The lowest structures with other added elements were also tried here, first on a learned potential. The surface's own atoms could move, but none was added or lost beyond the exchange, which fixes only the net composition. A structure didn't count if a molecule had come off (but for a hydride that hydrogen bonds hold), if two like added atoms had bonded, if one lay among the held atoms, or if it stood over 6 Å above the starting top. DFT calculated 1 of them and relaxed 1, with PET-MAD-S choosing the optimiser's steps. The lowest in this cell needn't be the real surface's form, nor one that it can reach.", "known_errors": "This surface's values haven't been checked against measurements. On elemental metals, r²SCAN+rVV10 overbound 14 measured adatoms by a mean 12% of their bonds (0.41 eV), and RPBE erred by 5%. Against nine measured enthalpies of reactions among main-group gases, the bare electronic energies were off by a mean 2% (0.16 eV) in r²SCAN+rVV10, 8% in RPBE, 5% in rev-vdW-DF2 and 2% in HSE06. Against four of tungsten's fluorides, which also lack spin–orbit coupling, r²SCAN+rVV10 overbound by a mean 7% (0.9 eV). Removal energies haven't been checked against measurements, and aren't etch rates. They can jump by several eV between coverages, with how well the hole heals. Of about 1,600 whose remaining atoms another calculation also reached, a fifth were over 10% lower with the rest in its lowest known form. RPBE's removal energies can be far below the others'. In one test each on Si, TiN and HfO₂, relaxing the slabs in RPBE at its own volume raised them by 1, 5 and 19% (up to 0.65 eV), which closed under a fifth of that difference. A second search, twice as hard and from another seed, ended over 0.05 eV a cell above or below the first in 3 of 78 plain overlayers, and in 33 of 76 rebuilt layers. Those 33 differed by a median 3% of the mean reaction energy (0.04 eV), and four by over 10%. On the same structures and one k-point, VASP differed from our DFT code by a mean 0.7% in both 173 reaction energies (0.01 eV) and 100 removal energies (0.03 eV).", "lowest_structure_in_r²SCAN+rVV10": "The added atoms lie on the surface, and break none of its back bonds.", "reaction_energies_eV (negative is downhill)": [{"reaction": "OH(surface) + HCl(g) → Cl(surface) + H₂O(g)", "mean_from_the_starting_surface": {"r²SCAN+rVV10": -0.39, "RPBE": -0.29, "rev-vdW-DF2": -0.36, "HSE06": -0.41}, "methods_on_its_sign": "they agree"}, {"reaction": "OH(surface) + 1/2 Cl₂(g) → Cl(surface) + 1/2 O₂(g) + 1/2 H₂(g)", "mean_from_the_starting_surface": {"r²SCAN+rVV10": 1.13, "RPBE": 1.17, "rev-vdW-DF2": 1.21, "HSE06": 1.23}, "methods_on_its_sign": "they agree"}], "the_modified_layer": {"about": "All in r²SCAN+rVV10, as means over each group. For the surface's own atoms, two numbers are the values before and after the modification. Bonds are judged by distance. A back bond joins two of the starting surface's atoms, other than H and terminal groups, and counts as broken once it's 25% longer or another atom has gone into it. ICOHP (more negative for a stronger covalent bond, and not a bond energy) and the bond order ICOBI come from our DFT code's own, still provisional projection, and compare only between bonds of the same elements. Bader's charges are left out where their basins are in doubt. Löwdin's depend on the projection, and show only trends. An H on an anion can lie near enough to Mg to count as bonded to it, here and in the removals, which is only a contact.", "added_atoms": [{"atoms": "1 Cl, bonded to 3 Mg", "height_over_those_Å": 1.94, "Bader_charge_e": -0.88, "Löwdin_charge_e": -0.69, "Cl–Mg": {"length_Å": 2.621, "ICOHP_eV": -0.92, "ICOBI": 0.11}}], "lowest_and_highest_added_atom_over_the_starting_top_Å": [-0.11, -0.11], "mean_distance_to_the_nearest_like_added_atom_Å": {"Cl": 10.28}, "the_surface's_atoms": [{"atoms": "3 Mg, bonded to 1 Cl of the added atoms", "rise_Å": -0.03, "Bader_charge_e": [1.75, 1.74], "change_of_Löwdin_charge_e": -0.01, "back_bonds_an_atom": {"before": 6.0, "kept": 5.0, "lost_in_the_exchange": 1.0}, "kept_back_bonds": {"to": "O", "length_Å": [2.067, 2.044], "ICOHP_eV": [-1.42, -1.45], "ICOBI": [0.136, 0.144]}}], "broken_back_bonds_in_the_cell": 0}, "levels_eV": {"about": "The edges are the highest filled and lowest empty levels on the mesh, from the vacuum over the top face. The whole slab's are often states of its untreated back, so the upper half's take only levels with a third or more of their weight above about the starting slab's middle, and can jump by 1 eV or more as a level crosses that share. They are a thin slab's, which may be surface states, and aren't the bulk's ionisation energy or electron affinity.", "edges": {"r²SCAN+rVV10": {"before": {"whole_slab": [-3.83, -0.58], "upper_half": [-3.83, -0.58]}, "after": {"whole_slab": [-4.76, -1.49], "upper_half": [-4.76, -0.69]}}, "HSE06": {"before": {"whole_slab": [-4.51, -0.66], "upper_half": [-4.51, -0.66]}, "after": {"whole_slab": [-5.47, -1.6], "upper_half": [-5.47, -0.77]}}}, "rise_of_the_vacuum_level_over_the_held_atoms'_potential": {"r²SCAN+rVV10": 0.94, "RPBE": 0.9, "rev-vdW-DF2": 0.91, "HSE06": 0.96}}, "other_structures": {"others_that_r²SCAN+rVV10_relaxed_to_within_0.01_to_0.2_eV_a_cell": 0}, "structure": {"about": "Relaxed in r²SCAN+rVV10, in Cartesian Å, and without its 60 deepest atoms.", "cell": [[10.276, 0.0, 0.0], [-5.138, 8.899, 0.0], [0.0, 0.0, 28.0]], "added": ["Cl 0.85 1.48 10.78"], "others": ["H 0.86 7.41 10.89", "H 5.99 4.45 10.89", "H -1.71 5.93 10.89", "H 3.43 5.93 10.89", "H 5.99 1.48 10.89", "H -1.58 2.87 10.86", "H 8.69 0.09 10.86", "H 0.87 4.29 10.86", "H -4.27 7.57 10.86", "H 3.28 0.07 10.86", "H 3.28 2.90 10.86", "O 0.85 7.41 9.94", "O 5.99 4.45 9.94", "O 5.99 1.48 9.94", "O -1.71 5.93 9.94", "O 3.42 5.93 9.94", "O 3.42 8.90 9.92", "O -1.71 8.89 9.92", "O 0.86 4.45 9.92", "O 6.00 7.41 9.92", "O 8.56 2.96 9.92", "O 3.43 2.97 9.92", "Mg 1.71 5.94 8.89", "Mg 1.70 8.89 8.89", "Mg 6.85 5.92 8.89", "Mg -0.85 7.41 8.89", "Mg 4.29 4.45 8.89", "Mg 6.84 2.97 8.89", "Mg -0.86 4.45 8.89", "Mg 4.28 7.41 8.89", "Mg 4.28 1.48 8.89", "Mg -3.40 8.85 8.85", "Mg 9.36 1.48 8.85", "Mg 1.74 3.01 8.85", "O 0.01 0.02 7.69", "O 0.01 2.94 7.69", "O 2.54 1.48 7.69", "O 7.71 4.44 7.66", "O 0.00 5.92 7.66", "O 2.57 7.42 7.66", "O -0.01 8.90 7.66", "O 5.13 2.96 7.66", "O 5.14 5.94 7.66", "O -2.57 7.41 7.65", "O 2.57 4.45 7.65", "O 7.70 1.48 7.65"]}, "run_times": ["r²SCAN+rVV10 relaxation of the starting surface in our DFT code, with other functionals' single points (108 atoms): 1,101 s on 16 vCPUs (Intel Xeon).", "r²SCAN+rVV10 relaxations of a gas in our DFT code, with other functionals' single points, 5 runs (2 to 3 atoms): 29 to 800 s each on 8 vCPUs (AMD EPYC).", "relaxations with the treatment undone, on the learned potential PET-MAD-S (1.6): 88 s on 16 vCPUs (Intel Xeon 6975P-C).", "HSE06 single points in our DFT code, from r²SCAN+rVV10's states, 2 runs (107 to 108 atoms): 706 to 1,752 s each on 32 vCPUs (AMD EPYC 9755, Intel Xeon).", "basin hopping on the learned potentials PET-MAD-XS and PET-MAD-S (1.6), 2 runs (107 atoms): 1,224 to 1,284 s each on 16 vCPUs (AMD EPYC).", "r²SCAN+rVV10 relaxations of a coverage's candidates in our DFT code, with other functionals' single points (107 atoms): 515 s on 16 vCPUs (Intel Xeon).", "relaxations with a learned potential, and not DFT, 2 runs (107 atoms): 1 s each on one shared H100.", "a look for atoms to remove, on the learned potential PET-MAD-S (1.6): 3 s on 16 vCPUs (AMD EPYC)."]}